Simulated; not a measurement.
{"formula": "MgNi2P", "space_group": "Pnma", "property": "optical response and colour of a metal", "method": {"name": "r²SCAN", "program": "dft", "known_error": "In our tests on 21 metals, its reflectance near 633 nm missed the measured one by 4 percentage points in the median, but by 19 to 28 in copper, TiN and AuAl₂, and in an earlier test by 38 in VN."}, "notes": ["The spectrum is that of independent particles, without local fields or spin–orbit coupling. The free electrons' damping isn't calculated, but taken as 0.1 eV. The transitions between bands are smeared by 0.1 eV, and their lifetimes, which would smooth peaks and dips, are left out.", "A reflectance is a flat surface's at normal incidence, and the colour is that of its mirror reflection in daylight. They and ε are means over polarisations. The film is free-standing and has that mean ε, and the sunlight is AM1.5G. The sphere is far smaller than the wavelength, and a value for a range is a mean over photon energy.", "The lowest plasmon is taken as the first energy at which ε₁ rises through zero with an ε₂ under 2, or under 5 if that zero is sharp. The strongest peak of energy loss can lie far higher. Over 8 eV ε₁ often grazes zero, so the plasmon can be many eV wide, and another zero could have counted. Its energy hasn't been tested against measurement."], "values": {"unscreened_plasma_energy_of_free_electrons_eV": 2.57, "least_unscreened_plasma_energy_over_polarisations_eV": 1.82, "polarisation_of_plasmon_and_onset": "along c", "lowest_plasmon_eV": 18.89, "interband_onset_eV": null, "reflectance_percent": {"450 nm": 43, "550 nm": 48, "633 nm": 50, "650 nm": 51}, "permittivity_at_633_nm": {"ε1": 2.1, "ε2": 18}, "interband_ε2": {"0.5 eV": 46, "0.75 eV": 33, "1 eV": 26, "1.25 eV": 27, "1.5 eV": 21, "2 eV": 17, "3 eV": 11, "5 eV": 6.6}, "colour_CIELAB": {"L*": 75, "a*": 1, "b*": 5, "C*": 5}, "sunlight_absorbed_by_an_opaque_piece_percent": 47, "daylight_through_a_10_nm_film_percent": 29, "width_of_hyperbolic_range_eV": 0.0, "absorption_of_a_small_sphere_in_water_um2_per_um3": {"400 to 700 nm": 18, "700 to 1350 nm": 5.8}, "mean_interband_ε2_from_800_to_2500_nm": 29}, "structure": {"cell": {"a": 6.405, "b": 6.294, "c": 4.98}, "sites": [["Mg", "4c", 0.0184, 0.25, 0.1268], ["Ni", "8d", 0.1742, 0.0535, 0.5995], ["P", "4c", 0.3738, 0.25, 0.8767]], "relaxed_in": "r²SCAN", "starting_structure": "a calculated one from the Materials Project"}, "ground_state": {"method": "r²SCAN", "program": "dft", "energy_above_hull_meV_per_atom": 0, "magnetic_order": "none"}, "notes_on_the_results": {"notes": ["The DFT code found the electrons' ground state again for the spectrum, with its own PAW datasets, at the structure that an earlier build had relaxed. The spectrum's ε₁ includes, at each photon energy, the part from the empty bands above those that are summed, and from the atoms' cores where their datasets allow that.", "The free electrons' plasma energy is 2.57 eV (1.8 along a, 2.7 along b and 3.0 along c). The plasmon is given for light polarised along c, where the crystal conducts best. That polarisation's ε₁ first rises through zero at 2.12 eV, but with an ε₂ of 9.8 that is too damped to count as a plasmon. The lowest zero that is sharp, or has little loss, is the plasmon at 18.89 eV.", "For light polarised along c, the ε₂ of the transitions between bands is already over 1 at 0.3 eV, the lowest energy that is looked at, so no onset is given. A clear window, in which it stays under 1 just above the plasmon, is looked for only where the plasmon lies under 5 eV.", "At 633 nm, by axis, ε is 6.6 + 26i along a, 1.1 + 16i along b and −1.5 + 11i along c. Depending on the polarisation, it reflects 54% along a, 49% along b and 47% along c, a contrast of 8 points by the unrounded values.", "The absorption of a small sphere of it in water has no strong, clear peak between 0.5 and 5 eV, but rises to 60 μm² per μm³ by 5 eV. The sphere's plasmon needs ε₁ near −3.5 and a small ε₂.", "From 3.22 eV to 4.97 eV, ε₁ is negative for one polarisation and positive for another, and that is the widest of several such stretches. But to count as hyperbolic it has to be larger in size than ε₂ in both, and no such range is 0.05 eV wide. Within that stretch it comes nearest at 3.92 eV, where ε is 0.41 + 8.6i along a, −1.9 + 9.5i along b and 2.2 + 8.6i along c."]}, "run_times": {"this_property": ["r²SCAN single point with independent-particle optics (16 atoms, 300 k-points, 106 empty bands, k·p interpolation between 150 of the k-points): 32 s on 16 vCPUs (Intel Xeon)."]}}